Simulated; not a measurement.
{"defect": "interstitial C", "place": "1.0 Å from the electrode's outer plane at interface 1", "stack": "amorphous HfO₂ between Ru(0001) electrodes", "series": ["Interstitial C, in a stack of amorphous HfO₂ between Ru(0001) electrodes, by its depth", "Interstitials at interface 1, in a stack of amorphous HfO₂ between Ru(0001) electrodes, by the element", "Interstitial C at the interface, for amorphous HfO₂ between electrodes, by the electrode"], "model": "The clean cell has 204 atoms and an area of 95 Å², with sides of 9.8 and 9.8 Å. It repeats the electrode and the oxide with no vacuum, so it's a shorted capacitor with two interfaces, whose outer planes of metal are 19.0 Å apart. The electrode is 5 atomic planes of hcp Ru(0001). It has r²SCAN's lattice. The oxide has its exact formula, with no further oxygen for the electrode. So thin a glass lies partly in layers along the electrodes. The learned potential PET-MAD melted the oxide and cooled it over 19 ps to its bulk's density, with springs that kept the electrode whole and the layers from mixing. r²SCAN took the lowest of 2 such stacks, tried 14 local disturbances on it (none of the last round lowered it by over 0.06 eV), and relaxed its atoms and period. It is one model, and a real interface has many structures. A barrier comes from a straight line through the oxide's inner potentials, extended towards the metal, though in a glass they can bend. ", "method": "Plane-wave PAW DFT, with waves that fade out about a cutoff of 510 eV and end at 561, a shifted 2×2×1 k-mesh and 0.2 eV of Gaussian smearing, extrapolated to none. The meta-GGA r²SCAN relaxed all the atoms. The screened hybrid HSE06, the meta-GGA LAK and the GGA PBEsol are single points on its structures. Each functional's last run had a search for lower electronic states, and a free spin unless a note says otherwise. A hybrid gives the oxide the widest gap of these, and is the least suited to the metal. The learned potential PET-MAD tried it in 14 voids of this region, and relaxed 29 more starts around the best. r²SCAN relaxed 5 of the resulting forms. Before r²SCAN's lowest form was chosen, another learned potential relaxed 64 distortions of the best so far, and r²SCAN relaxed 1 of the new forms that it gave. The lattice is the clean stack's. Every formation energy includes r²SCAN's step to a 4×4×1 mesh, which is −0.02 eV. The oxide's band edges are its bulk's in the same functional, lined up by the potential at its inner atoms. A glass's lie in the tails of its bands. The cell is neutral, so any charge on the defect comes from the electrodes, whose Fermi level sets it. Every value is for this cell's 10.5 × 10¹³ defects per cm², with no correction to a lone defect. Inside the oxide that density favours smaller charges, lowers a positive defect's levels and raises a negative one's. No value has vibrations or temperature.", "known_errors": "Against 10 measured barriers for electrons, in stacks with stoichiometric interfaces, HSE06 was 1.34 eV off on average (42% of their size), mostly too low. That failed our check, as it did no better between like cases than predicting no change. Against 8 measured barriers for electrons, in stacks with oxidised interfaces, HSE06 was 0.80 eV off on average (25% of their size), mostly too low. That failed our check, as it did no better between like cases than predicting no change. A defect's shift of the barrier had the measured sign in 9 of 9 cases in HSE06, as a median over sites, though 7 of those medians were under 0.1 eV. No formation energy or size of a shift was checked. Where this model's barriers differ from a real gate's, a defect inside the oxide can take another charge there, and its energy differs by about its charge times that. In r²SCAN, doubling the cell's area (at one k-point) lowered the formation energies of charged defects inside the oxide by 0.07 to 0.21 eV in HfO₂ (four cases, averaging 3.5% of their mean size) and by 0.4 to 0.5 eV in SiO₂ (three, 23%). It moved two in amorphous Al₂O₃ by −0.1 and +0.7 eV, the second of which had rebuilt the small cell's glass, and two at an interface by up to 0.06 eV. A harder search, from other random starts, agreed within 0.02 eV in 22 of 23 sampled cases, and lowered one O vacancy in a glass by 1.4 eV (23%). Both used only PET-MAD. Further starts from another learned potential lowered 5 of 50 cases by over 0.1 eV, by a median of 0.4 eV (19%) and up to 4.8, and the method says whether this case had those. No search annealed, so a lower form can still be missed, above all in a glass.", "notes": ["The defect's forces on r²SCAN's structure reach 0.6 eV/Å in HSE06, so a relaxation of its own would lower that energy.", "With a free spin HSE06 makes a false magnet of this electrode (0.26 μB on its average atom), so its values here have no spin."], "conventions": "A formation energy exchanges atoms with graphite. A solid element has its r²SCAN structure and no spin. Edges and peaks count from the Fermi level, and the near atoms' places from the defect, with z rising through the oxide from interface 1 to 2. The barrier runs from the Fermi level to the oxide's conduction edge. The bands' shift fades towards a far electrode because the two are shorted. The barrier's shift follows that of the bands back to the nearer interface, and a positive one raises the electrode's effective work function. A peak is one in the density of Kohn–Sham states on the oxide's atoms near the defect, between −5 and +2.8 eV, and isn't a charge transition level. An orbital of both spins that lay wholly on those atoms would count as two states.", "formation_energy_eV": {"HSE06": 0.01, "LAK": 0.45, "r²SCAN": 0.1, "PBEsol": 0.01}, "electron_barrier_of_the_clean_interface_eV": {"HSE06": 2.34, "LAK": 1.93, "r²SCAN": 1.87, "PBEsol": 1.6}, "shift_of_that_barrier_eV": {"HSE06": 0.12, "LAK": 0.11, "r²SCAN": 0.1, "PBEsol": 0.09}, "agreement_of_the_functionals": {"formation_energy": "within 0.05 eV of zero in some, with a spread of 0.44 eV", "shift_of_the_barrier": "the same sign in all, with a spread of 0.03 eV, or 29% of its mean size"}, "relaxed_structure": {"r²SCAN": {"bonds_angstrom": {"C205": {"Ru75": 1.9, "Ru64": 1.93, "Ru61": 1.95, "Hf167": 2.56}}, "largest_move_of_a_host_atom_angstrom": {"within 5 Å": 0.19, "beyond": 0.06}, "near_atoms_angstrom": {"C205": [0.0, 0.0, 0.0], "Ru75": [1.18, 1.09, -1.01], "Ru64": [-1.53, 0.39, -1.12], "Ru61": [0.35, -1.63, -1.03], "Hf167": [-1.8, 0.52, 1.75], "O155": [-0.58, -1.13, 2.32], "O86": [-0.87, 2.69, 1.33], "Ru47": [0.0, -0.09, -3.19], "Ru63": [-0.77, 2.98, -0.95], "O114": [-2.95, -1.15, 0.74], "Ru72": [3.0, -0.95, -1.05], "Ru65": [-2.31, -2.28, -1.0], "Hf108": [-0.06, -3.01, 1.81], "Hf157": [1.11, 3.03, 1.69], "O125": [2.44, 1.66, 2.24], "O132": [1.91, -2.96, 1.14], "O196": [-1.05, 1.02, 3.52]}}}, "other_minima_without_the_electronic_search": {"r²SCAN": [{"eV_higher": 0.16, "bonded_to": "three Ru and one O"}, {"eV_higher": 0.47, "bonded_to": "three Ru and two Hf"}, {"eV_higher": 0.65, "bonded_to": "three Ru and one O"}]}, "electrons": {"HSE06": {"oxide_edges_nearest_the_defect_in_the_clean_stack_eV": {"valence": -3.22, "conduction": 2.34}, "those_edges_as_the_layer_of_defects_shifts_them_eV": {"valence": -3.12, "conduction": 2.43}, "peaks_that_it_adds_in_that_gap": [{"eV": -2.93, "state": "filled", "states_on_the_near_atoms": 0.4, "mostly_on": ["C205", "O155"]}], "bader_electrons_gained_by_the_electrode": -0.67, "bader_charges": {"C205": -0.79, "Ru75": 0.09, "Ru64": 0.06, "Ru61": 0.09, "Hf167": 2.68}, "their_changes_from_the_clean_stack": {"Ru75": 0.18, "Ru64": 0.3, "Ru61": 0.14, "Hf167": 0.04}, "shift_of_the_oxide's_bands_eV_by_distance_from_that_interface": {"4 Å": 0.1, "7 Å": 0.08, "10 Å": 0.07, "13 Å": 0.04, "15 Å": 0.02}}, "LAK": {"oxide_edges_nearest_the_defect_in_the_clean_stack_eV": {"valence": -2.66, "conduction": 1.93}, "those_edges_as_the_layer_of_defects_shifts_them_eV": {"valence": -2.57, "conduction": 2.01}, "peaks_that_it_adds_in_that_gap": "none found", "bader_electrons_gained_by_the_electrode": -0.76, "bader_charges": {"C205": -0.89, "Ru75": 0.13, "Ru64": 0.09, "Ru61": 0.12, "Hf167": 2.69}, "their_changes_from_the_clean_stack": {"Ru75": 0.21, "Ru64": 0.32, "Ru61": 0.18, "Hf167": 0.04}, "spin_on_the_near_atoms_muB": 0.0, "shift_of_the_oxide's_bands_eV_by_distance_from_that_interface": {"4 Å": 0.09, "7 Å": 0.08, "10 Å": 0.06, "13 Å": 0.04, "15 Å": 0.02}}, "r²SCAN": {"oxide_edges_nearest_the_defect_in_the_clean_stack_eV": {"valence": -2.58, "conduction": 1.87}, "those_edges_as_the_layer_of_defects_shifts_them_eV": {"valence": -2.5, "conduction": 1.95}, "peaks_that_it_adds_in_that_gap": "none found", "bader_electrons_gained_by_the_electrode": -0.7, "bader_charges": {"C205": -0.83, "Ru75": 0.11, "Ru64": 0.07, "Ru61": 0.1, "Hf167": 2.63}, "their_changes_from_the_clean_stack": {"Ru75": 0.19, "Ru64": 0.3, "Ru61": 0.16, "Hf167": 0.04}, "spin_on_the_near_atoms_muB": 0.0, "shift_of_the_oxide's_bands_eV_by_distance_from_that_interface": {"4 Å": 0.08, "7 Å": 0.07, "10 Å": 0.06, "13 Å": 0.03, "15 Å": 0.01}}, "PBEsol": {"oxide_edges_nearest_the_defect_in_the_clean_stack_eV": {"valence": -2.29, "conduction": 1.6}, "those_edges_as_the_layer_of_defects_shifts_them_eV": {"valence": -2.22, "conduction": 1.67}, "peaks_that_it_adds_in_that_gap": "none found", "bader_electrons_gained_by_the_electrode": -0.65, "bader_charges": {"C205": -0.76, "Ru75": 0.09, "Ru64": 0.06, "Ru61": 0.09, "Hf167": 2.51}, "their_changes_from_the_clean_stack": {"Ru75": 0.18, "Ru64": 0.28, "Ru61": 0.14, "Hf167": 0.04}, "spin_on_the_near_atoms_muB": 0.0, "shift_of_the_oxide's_bands_eV_by_distance_from_that_interface": {"4 Å": 0.07, "7 Å": 0.06, "10 Å": 0.05, "13 Å": 0.03, "15 Å": 0.01}}}, "run_times": ["survey of an interstitial's places with the learned potential PET-MAD (205 atoms): 84 s on 16 vCPUs (Intel Xeon).", "search of the defect's forms with the learned potential PET-MAD (205 atoms): 310 s on 16 vCPUs (AMD EPYC).", "relaxation with r²SCAN, 7 runs (204 to 205 atoms): 102 to 1,033 s each on 16 vCPUs (AMD EPYC, AMD EPYC 9755, AMD EPYC 9R45, Intel Xeon 6975P-C, Intel Xeon Platinum 8488C).", "single point with r²SCAN, 4 runs (204 to 205 atoms): 483 to 3,191 s each on 16 vCPUs (AMD EPYC, Intel Xeon 6975P-C, Intel Xeon Platinum 8488C).", "relaxations with a learned potential, and not DFT (205 atoms): 5 s on one shared H100.", "single point with HSE06, 2 runs (204 atoms): 66 to 1,235 s each on one H200.", "single point with HSE06 (205 atoms): 2,237 s on 32 vCPUs (AMD EPYC).", "single point with LAK, 2 runs (204 to 205 atoms): 4,101 to 6,884 s each on 16 vCPUs (AMD EPYC, Intel Xeon 6975P-C).", "single point with PBEsol, 2 runs (204 to 205 atoms): 479 to 1,009 s each on 16 vCPUs (AMD EPYC, Intel Xeon 6975P-C)."]}